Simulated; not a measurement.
{"formula": "FeS2", "space_group": "Pnnm", "property": "surface energy and band edges", "of": {"face": "(1 0 1)", "termination": "S, with Fe at 0.54 Å beneath it as cut"}, "method": {"name": "r²SCAN on a slab, with HSE06 for the band edges that are marked so", "program": "dft", "known_error": "In our tests on ten faces, ionisation energies were on average 0.4 eV off in HSE06 and 0.8 in r²SCAN, and up to 1.1 and 1.7 too low (MgO), and seven faces' affinities 0.3 and 0.4 eV off on average, and up to 0.9 and 1.2; the surface energy is untested."}, "notes": ["The slab has no spin, so any moment that Fe would take up at the face is left out.", "The band edges are the crystal's own, and leave out the face's states in the gap.", "The cut breaks 13.3 Fe–S (2.25 Å) bonds per nm², for the two new faces together.", "The slab is bare and stoichiometric. A learned potential (PET-OMat) chose its cut and starting positions, from which r²SCAN relaxed it, with its middle held. A reconstruction may have been missed.", "The remaining notes are on the crystal's structure and ground state.", "The gap in r²SCAN is typically 20 to 30% too narrow, by our tests."], "caution": "Some of these results are doubtful; see the notes after them.", "values": {"surface_energy_J_per_m2": 0.99, "ionisation_energy_eV": 5.15, "electron_affinity_eV": 3.81, "ionisation_energy_hse06_eV": 5.63, "electron_affinity_hse06_eV": 3.39, "gap_at_face_eV": 0.8, "filled_surface_states_above_valence_top_eV": 0.15, "empty_surface_states_below_conduction_bottom_eV": 0.39, "tensile_surface_stress_averaged_over_directions_N_per_m": 0.3, "outer_atoms_move_out_from_slab_middle_A": {"S": -0.07}}, "structure": {"cell": {"a": 4.431, "b": 5.401, "c": 3.379}, "sites": [["Fe", "2a", 0, 0, 0], ["S", "4g", 0.201, 0.3778, 0]], "relaxed_in": "r²SCAN", "starting_structure": "a measured one from the Crystallography Open Database", "slab": {"atoms": 42, "thickness_A": 18.8, "surface_cell": {"a": 5.4, "b": 5.57, "gamma": 90.0}}}, "ground_state": {"method": "r²SCAN", "program": "dft", "energy_above_hull_meV_per_atom": 0, "magnetic_order": "none"}, "notes_on_the_results": {"notes": ["The band edges in HSE06 rest on its gap for the crystal, of 2.24 eV. If this gap lies between the filled and the empty d levels of Fe, HSE06 may overstate it, since in pyrite it sets such levels over 1 eV farther apart than GW does (Zhang and Jiang, 2021, Front. Chem. 9, 747972)."]}, "run_times": {"this_property": ["The learned potential PET-OMat, first guess at the structure, which DFT may not use (6 atoms): 12 s on 4 vCPUs (AMD EPYC).", "The learned potential PET-OMat, screening and relaxations of candidate slabs, 3 runs (at most 128 atoms): from 23 s (1 face) to 3.1 min (13 faces) on 16 vCPUs (AMD EPYC), summing to 4.1 min.", "r²SCAN relaxation in a fixed cell, 6 runs (cell with vacuum): from 15 s (24 atoms, 35 k-points, 4 steps) to 56 s (24 atoms, 77 k-points, 5 steps) on 16 vCPUs, summing to 2.7 min.", "r²SCAN relaxation in a fixed cell (18 atoms, 20 k-points, cell with vacuum, 5 steps): 24 s on 4 vCPUs (AMD EPYC).", "r²SCAN single point, 4 runs (cell with vacuum): from 14 s (30 atoms, 36 k-points) to 61 s (36 atoms, 160 k-points) on 16 vCPUs (AMD EPYC), summing to 2.3 min.", "r²SCAN single point, 8 runs: from 10 s (6 atoms, 468 k-points) to 2.1 min (24 atoms, 63 k-points, cell with vacuum) on 4 vCPUs (AMD EPYC), summing to 4.3 min.", "r²SCAN single point with band energies, 2 runs (cell with vacuum): 30 s (24 atoms, 63 k-points, bands at 44 k-points) and 48 s (42 atoms, 36 k-points, bands at 28 k-points) on 16 vCPUs (AMD EPYC).", "r²SCAN single point with band energies, 2 runs (6 atoms, bands at 1 k-point): 5 s (108 k-points) and 6 s (250 k-points) on 4 vCPUs (AMD EPYC).", "HSE06 single point with band energies (6 atoms, 250 k-points, bands at 10 k-points): 19 s on 16 vCPUs (AMD EPYC).", "HSE06 single point, 3 runs (cell with vacuum): from 2.0 min (18 atoms, 20 k-points) to 14 min (24 atoms, 24 k-points) on 16 vCPUs (AMD EPYC), summing to 19 min.", "Together these used 8.3 vCPU-hours.", "These runs were for 3 cuts of its faces together."]}}